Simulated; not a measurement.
{"formula": "Co2Pt", "space_group": "Immm", "property": "magnetocrystalline anisotropy and orbital moments", "method": {"name": "r²SCAN with spin–orbit coupling, in the projected form, by second variation, summed by tetrahedra", "program": "dft", "known_error": "On 20 ferromagnetic metals in our tests, given their measured structures and orders, it had the measured easy direction for 16 and the anisotropy constant within a factor of two for 10, but another order can reverse its sign. r²SCAN has no unique form for spins that can tilt. On 60 random magnets with small cells, in the DFT code but with smearing, older PAW data and coarser k-meshes, the spin–orbit part in its multicollinear form, which we trust less, differed from the projected form's by a median of 21%, and had the other sign for 6. In the projected form, second variation came within 10% of self-consistent runs for 56 of the 58 of those that had both."}, "notes": ["The anisotropy field is 2K/M, the magnetic hardness is √(K/μ₀M²), and the bound on the energy product is for a coercivity as large as that field.", "With so heavy an element, second variation can be a third off a self-consistent result.", "The anisotropy is for 0 K, and includes the dipolar energy. We haven't tested the orbital moments against measurements.", "The remaining notes are on the crystal's structure and ground state.", "r²SCAN puts the magnetic metals Cr, Fe and Co too low in energy beside many of their compounds, so one that has been made can seem unstable, most of all where that element is among its competing phases.", "r²SCAN can give a metal moments that are too large, or that the real one lacks, and can choose the wrong order."], "values": {"anisotropy_constant_MJ_per_m3": 6.04, "anisotropy_energy_meV_per_magnetic_atom": 0.71, "easy_axis": "c", "hard_axis": "a", "direction_is_clear_of_the_k_point_error": true, "anisotropy_field_T": 11, "magnetic_hardness_parameter": 2.05, "bound_on_the_energy_product_kJ_per_m3": 358, "spin_magnetisation_T": 1.34, "orbital_moments_μB": {"spins along c": {"Co": 0.084, "Pt": 0.103}, "spins along b": {"Co": 0.074, "Pt": 0.104}}}, "structure": {"cell": {"a": 2.642, "b": 3.575, "c": 7.951}, "sites": [["Co", "4i", 0, 0, 0.3245], ["Pt", "2a", 0, 0, 0]], "relaxed_in": "r²SCAN", "starting_structure": "a calculated one from the Alexandria database"}, "ground_state": {"method": "r²SCAN", "program": "dft", "energy_above_hull_meV_per_atom": 71, "magnetic_order": "ferromagnetic"}, "notes_on_the_results": {"notes": ["Spin–orbit coupling is added to the collinear state by second variation. In r²SCAN the spin moments within atomic spheres are Co 2.09, Pt 0.40 μB. The magnetic atoms are taken to be those of Co.", "The easiest direction is c. Spins along b cost 0.71 meV per magnetic atom more, and along a, the hardest, 0.98. The barrier between the first two is K = 6.04 MJ/m³, to within about 0.18 from the k-points and how they are summed.", "In meV per magnetic atom, the energy along b less that along c is made of +0.70 from spin–orbit coupling in second variation with smearing, +0.01 from removing the smearing and −0.01 from the dipolar fields between the atoms (without a sample's shape). Half the change in each element's spin–orbit energy is Co −0.01, Pt +0.62. That splits what two elements cause together equally between them, and would add up to the first part if second order were exact.", "Orbital moments are means over a site's atoms, projected on orthogonalised (Löwdin) atomic orbitals, in second variation, and positive where parallel to the atom's spin.", "The dipolar part is summed over the spin density of the run without spin–orbit coupling. It leaves out each atom's field on itself, taking an atom to be all the points that lie nearest to it.", "In its projected form, r²SCAN sees the spin density only along the direction that is being tested, so a tilt of the spins away from that direction has no exchange field.", "The finest k-mesh has 30,375 points. The directions' energies are summed on it by tetrahedra, which have no smearing but converge more slowly with the k-mesh. The density, the spin and orbital moments and the elements' shares have a Gaussian smearing of 0.1 eV. The PAW data and the cutoff, of 627 eV, are the defaults of the DFT code.", "The remaining notes are on the crystal's structure and ground state.", "Another structure of this formula, one from Alexandria in space group Pnma, lies 31 meV per atom below the crystal."]}, "run_times": {"this_property": ["r²SCAN single point (3 atoms, 1,125 k-points, spin-polarised): 20 s on 4 vCPUs (Intel Xeon).", "NumPy and SciPy, dipolar sum over the spin density: 1 s on 4 vCPUs (Intel Xeon).", "r²SCAN single point with force-theorem magnetic anisotropy, continued from the converged state, 2 runs (3 atoms, 1,125 k-points, spin-polarised): 99 s (9,000-point k-mesh for the non-self-consistent bands) and 4.4 min (30,375-point k-mesh for the non-self-consistent bands) on 4 vCPUs (Intel Xeon).", "Together these used 26 vCPU-minutes."]}}